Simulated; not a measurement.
{"formula": "Ca3ScZr2As6", "space_group": "C2/m", "property": "orbital make-up of the electronic states", "method": {"name": "r²SCAN, with Löwdin's projections of the states", "program": "our DFT code", "known_error": "In our tests on 61 crystals, our DFT code and VASP agreed within 0.05 eV on a centre and 1 point on a share nine times in ten, but another choice of orbitals often changes a share by 10 to 60% of itself, and typically moves a centre by 0.1 eV, or by 0.3 for an early metal's d and 0.7 for a metal's p."}, "notes": ["Our DFT code projects the states on free atoms' orbitals, made orthogonal by Löwdin's method, and our own script averages over energy, so counts and shares are approximate.", "A shell's centre is the mean energy of the middle 80% of its filled states, over all its element's atoms, and its marks are the means around their 10% and 90% points. Its count includes its share of the bonds, so a formally empty shell has one too.", "Energies are from the Fermi level, and states are counted down to −17 eV. A shell may have gaps between its marks, so its centre is a mean and needn't be a level. Weight in a distant band can pull a mark far out, and the centre too.", "Densities of states are of both spins, and are converged to about 5%, except beside narrow peaks and in dips. Those at the Fermi level are averaged over about 0.1 eV, so beside a steep edge they take in its tail.", "The rest of the states lies in shells that aren't named, such as most elements' outer s, or in no orbital, as between the atoms. Most metals' empty p shells aren't projected on, so their neighbours' counts and shares take in part of that weight.", "The empty d shell of Ca is projected on for the shares, and not for the counts.", "The d shells of Ca and Sc are wide enough to take in part of the neighbours' states, so their weight in the filled states and at the Fermi level can be too high."], "values": {"filled_shells": {"Sc 3d": {"electrons_per_atom": 1.7, "centre_eV": null, "lower_mark_eV": null, "upper_mark_eV": -0.7}, "Zr 4d": {"electrons_per_atom": 2.8, "centre_eV": null, "lower_mark_eV": null, "upper_mark_eV": -1.1}, "As 4s": {"electrons_per_atom": 1.7, "centre_eV": -10.01, "lower_mark_eV": -10.6, "upper_mark_eV": -8.8}, "As 4p": {"electrons_per_atom": 4.3, "centre_eV": -1.89, "lower_mark_eV": -3.3, "upper_mark_eV": -0.6}}, "states_at_the_fermi_level_per_eV_per_atom": 0.21, "mean_states_per_eV_per_atom_in_ranges_from_the_fermi_level": {"−1.5 to 0 eV": 0.71, "−0.3 to 0 eV": 0.29, "0 to 0.3 eV": 0.17, "0 to 1.5 eV": 0.17}, "shares_at_the_fermi_level_percent": {"As 4p": 71, "Ca 3d": 11, "Zr 4d": 10, "Sc 3d": 4, "As 4s": 1, "the rest": 2}, "states_at_the_fermi_level_per_eV_per_atom_of_its_element": {"Ca 3d": 0.098, "Sc 3d": 0.11, "Zr 4d": 0.13, "As 4s": 0.002, "As 4p": 0.31}}, "structure": {"cell": {"a": 6.884, "b": 11.909, "c": 7.165, "beta": 108.65}, "sites": [["Ca", "2a", 0, 0, 0], ["Ca", "4g", 0, 0.3336, 0], ["Sc", "2d", 0, 0.5, 0.5], ["Zr", "4h", 0, 0.1669, 0.5], ["As", "4i", 0.24, 0, 0.7251], ["As", "8j", 0.2425, 0.3325, 0.7249]], "relaxed_in": "r²SCAN", "starting_structure": "a calculated one from the Alexandria database"}, "ground_state": {"method": "r²SCAN", "program": "our DFT code", "energy_above_hull_meV_per_atom": 21, "magnetic_order": "none"}, "notes_on_the_results": {"notes": ["Part of Sc 3d lies far down, among the s bands, which pull its lower mark down to −6.8 eV, and can pull its centre too, which comes out at −1.81 eV, so neither is given as a value.", "Part of Zr 4d lies far down, among the s bands, which pull its lower mark down to −7.4 eV, and can pull its centre too, which comes out at −2.39 eV, so neither is given as a value.", "Within 1.5 eV of the Fermi level the density of states, per eV and atom and averaged over about 0.1 eV, is highest (1.15) at −1.45 eV. It stays above half of that from −2.38 to −0.43 eV, which reaches beyond those 1.5 eV. Within 1.5 eV of the Fermi level it is lowest (0.078) at +0.50 eV."]}, "run_times": {"this_property": ["Our DFT code, r²SCAN single point with density of states, 2 runs (12 atoms, 6×6×6 k-mesh, 1,440-point k-mesh for the density of states): 41 to 67 s each on 16 vCPUs (AMD EPYC).", "Of these, the runs added for the analysis of the shells (methods run: r²SCAN) used 11 vCPU-minutes.", "Of these, the runs added for the analysis of the Fermi level (methods run: r²SCAN) used 18 vCPU-minutes.", "A calculation may also rest on runs that weren't added for it."]}}